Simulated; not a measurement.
{"formula": "Sr2Sb2O2Se3", "space_group": "C2/m", "property": "point defect", "of": {"defect": "Li on Sr's site"}, "method": {"name": "HSE06 supercell at one k-point, with the atoms held where r²SCAN left them after a search in PBEsol, and corrected for its size", "program": "VASP 6.6.1, with our DFT code for the band gap and the permittivities, and pydefect 0.10.1 for the correction"}, "notes": ["Only the nearest neighbours are listed, so longer bonds may be left out.", "A shallow level's depth isn't the hybrid's own, since the model takes its mass and permittivity from the study in r²SCAN.", "The remaining notes are on the crystal's structure and ground state.", "A measured crystal that otherwise matches it is reported with a distortion to a lower symmetry, which the calculated one lacks."], "caution": "Some of these results are doubtful; see the notes after them.", "structure": {"cell": {"a": 13.393, "b": 4.036, "c": 9.559, "beta": 123.41}, "sites": [["Sr", "4i", 0.1022, 0, 0.3938], ["Sb", "4i", 0.3082, 0, 0.8553], ["O", "4i", 0.3137, 0, 0.6547], ["Se", "2a", 0, 0, 0], ["Se", "4i", 0.3686, 0, 0.2966]], "relaxed_in": "r²SCAN", "starting_structure": "a measured one from the Crystallography Open Database"}, "values": {"host_band_gap_eV": 1.16, "stable_charges": [0, -1], "transition_levels": [{"charges": "0/-1", "above_valence_band_eV": 0.0, "below_conduction_band_eV": 1.16, "kind": "shallow acceptor"}]}, "ground_state": {"method": "r²SCAN", "program": "our DFT code", "energy_above_hull_meV_per_atom": 0, "magnetic_order": "none"}, "notes_on_the_results": {"notes": ["By its imaginary polar vibration the perfect crystal would distort at 0 K, and these numbers are for the undistorted form.", "Charges from +1 to −1 were calculated, in a supercell of 54 atoms whose images lie 10.1 Å apart. There, at one mean-value k-point, away from Γ, VASP relaxed nine defect structures with PBEsol, and then, with r²SCAN, the best at each charge that the defect held. A relaxation stops, often at its first step in the second functional, once it is predicted to gain under 4 meV more in the first or 8 meV in the second, and that gain is counted. One that runs out of steps may have up to 50 meV left. The size correction (after Kumagai and Oba) uses a static permittivity taken as 9 to over 200 by axis. In our DFT code's perturbation theory with r²SCAN a polar vibration is imaginary, at 20i cm⁻¹, so the crystal has no static permittivity of its own, and that vibration is taken as real and very soft.", "VASP then ran HSE06 on two of the defect's structures and on the perfect cell, with the atoms held. Those are the states that were stable in r²SCAN or might become so, and the hybrid hasn't tested any other charge. The valence-band top is the perfect cell's highest level, moved by r²SCAN's step from its k-point to the true top, and the gap of 1.2 eV is HSE06's by our DFT code. These values leave out spin–orbit coupling, which narrows the ground state's gap by 0.06 eV.", "As the Fermi level rises through the gap, the defect's charge goes from 0 to −1. (0/−1) is shallow: no deeper state of its hole was found, and a hydrogen-like model with a calculated band mass of 0.37 free-electron masses binds it by under 0.01 eV. No positive state was found to be stable in the gap.", "Counting from the valence-band top, the study from r²SCAN's energies, in the same gap, has (0/−1) shallow, under 0.01 eV from the valence-band top by a hydrogen-like model.", "At a charge of −1, it has 3 O at 2.01 to 2.04 Å and 1 Se at 3.26 Å, where Sr had 3 O at 2.48 to 2.54 Å and 5 Se at 3.22 to 3.42 Å (of which 4 Se are now 3.88 to 4.24 Å away), and lies 0.9 Å off the site.", "In HSE06 some of the charge is in a band at a charge of 0, so that state is left out.", "These further numbers aren't settled. A state at a charge of 0 isn't counted, since some of the charge is in a band. If it is counted, then by HSE06's own states, at 0 and −1, (0/−1) lies 0.17 eV inside the valence band. The energy of so spread a hole depends on the cell. At its one k-point, the perfect crystal's highest filled level lies 0.34 eV below the valence-band top, and the hole gains up to 0.10 eV by exchange with itself.", "The remaining notes are on the crystal's structure and ground state.", "The crystal's relaxation began in space group P2_1/c with 18 atoms in the primitive cell, and ended within 0.03 Å of the higher symmetry of space group C2/m.", "Without spin–orbit coupling, a narrow gap in r²SCAN of a compound of Sb, Te, Hg or Tl can be too wide as well as too narrow."], "on_the_method": {"known_error": "Only two deep acceptors' levels were checked, which were 0.06 and 0.13 eV deeper than measured."}}, "run_times": {"this_property": ["Our DFT code, r²SCAN single point (9 atoms, 48 k-points): 10 s on 4 vCPUs (Intel Xeon).", "Our DFT code, HSE06 single point with band energies (9 atoms, 81 k-points, bands at 6 k-points): 98 s on 16 vCPUs (AMD EPYC).", "Our DFT code, r²SCAN single point with band energies (9 atoms, 108 k-points, bands at 4 k-points): 15 s on 4 vCPUs (Intel Xeon).", "Our DFT code, r²SCAN DFPT Γ-point phonons, permittivity and Born charges with their ground state (9 atoms, 108 k-points, 375-point k-mesh for the density and further k-points of its own for the field's response): 1.9 min on 16 vCPUs (AMD EPYC).", "Our DFT code, r²SCAN DFPT Γ-point phonons with their ground state (9 atoms, 432 k-points): 68 s on 16 vCPUs (AMD EPYC).", "pydefect, finite-size charge corrections, 9 runs: 3 to 5 s each on 4 vCPUs, summing to 31 s.", "Its runs, timed or not, include those on the perfect crystal, and the semilocal search for the defect's structures."]}}